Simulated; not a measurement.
{"formula": "Y4Ru2Pd", "space_group": "R-3m", "property": "orbital make-up of the electronic states", "method": {"name": "r²SCAN, with Löwdin's projections of the states", "program": "our DFT code", "known_error": "In our tests on 61 crystals, our DFT code and VASP agreed within 0.05 eV on a centre and 1 point on a share nine times in ten, but another choice of orbitals often changes a share by 10 to 60% of itself, and typically moves a centre by 0.1 eV, or by 0.3 for an early metal's d and 0.7 for a metal's p."}, "notes": ["Our DFT code projects the states on free atoms' orbitals, made orthogonal by Löwdin's method, and our own script averages over energy, so counts and shares are approximate.", "A shell's centre is the mean energy of the middle 80% of its filled states, over all its element's atoms, and its marks are the means around their 10% and 90% points. Its count includes its share of the bonds, so a formally empty shell has one too.", "Energies are from the Fermi level, and states are counted down to −12 eV, or −17 for Y 4d. A shell may have gaps between its marks, so its centre is a mean and needn't be a level. Weight in a distant band can pull a mark far out, and the centre too.", "Densities of states are of both spins, and are converged to about 5%, except beside narrow peaks and in dips. Those at the Fermi level are averaged over about 0.1 eV, so beside a steep edge they take in its tail.", "The rest of the states lies in shells that aren't named, such as most elements' outer s, or in no orbital, as between the atoms. Most metals' empty p shells aren't projected on, so their neighbours' counts and shares take in part of that weight.", "The d shell of Y is wide enough to take in part of the neighbours' states, so its weight in the filled states and at the Fermi level can be too high."], "structure": {"cell": {"a": 4.822, "c": 23.515}, "sites": [["Y", "6c", 0, 0, 0.1275], ["Y", "6c", 0, 0, 0.3781], ["Ru", "6c", 0, 0, 0.2519], ["Pd", "3a", 0, 0, 0]], "relaxed_in": "r²SCAN", "starting_structure": "a calculated one from the Alexandria database"}, "values": {"filled_shells": {"Y 4d": {"electrons_per_atom": 2.0, "centre_eV": -1.74, "lower_mark_eV": -3.5, "upper_mark_eV": -0.4}, "Ru 4d": {"electrons_per_atom": 7.6, "centre_eV": -1.46, "lower_mark_eV": -2.4, "upper_mark_eV": -0.9}, "Pd 4d": {"electrons_per_atom": 9.3, "centre_eV": -3.36, "lower_mark_eV": -3.8, "upper_mark_eV": -1.9}}, "states_at_the_fermi_level_per_eV_per_atom": 0.42, "mean_states_per_eV_per_atom_in_ranges_from_the_fermi_level": {"−1.5 to 0 eV": 1.51, "−0.3 to 0 eV": 0.52, "0 to 0.3 eV": 0.39, "0 to 1.5 eV": 0.54}, "shares_at_the_fermi_level_percent": {"Y 4d": 60, "Ru 4d": 16, "Pd 4d": 3, "the rest": 20}, "states_at_the_fermi_level_per_eV_per_atom_of_its_element": {"Y 4d": 0.45, "Ru 4d": 0.25, "Pd 4d": 0.1}}, "ground_state": {"method": "r²SCAN", "program": "our DFT code", "energy_above_hull_meV_per_atom": 61, "magnetic_order": "none"}, "notes_on_the_results": {"notes": ["Within 1.5 eV of the Fermi level the density of states, per eV and atom and averaged over about 0.1 eV, is highest (4.41) at −1.40 eV. It stays above half of that from −1.58 to −1.12 eV, which reaches beyond those 1.5 eV. Within 1.5 eV of the Fermi level it is lowest (0.38) at +0.15 eV."]}, "run_times": {"this_property": ["Our DFT code, r²SCAN single point with density of states (7 atoms, 9×9×9 k-mesh, 16×16×16 k-mesh for the density of states): 26 s on 16 vCPUs (AMD EPYC)."]}}